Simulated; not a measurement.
{"formula": "K5VI8", "space_group": "Cmmm", "property": "magnetic ground state among collinear orders", "method": {"name": "r²SCAN+U+rVV10 (U = 1 eV on V)", "program": "dft", "known_error": "On oxides and halides with a U in our tests, it told rightly whether a magnet has a net moment or is an antiferromagnet in 158 of 184, missed measured ordered moments by 0.3 μB on average, and gave an order to 10 of 11 that really have none. Its competing phases and elements may have used any of our builds. Put on one zero, their energies agreed within 0.13 meV per atom in nine of ten, but about one magnetic run in fifty ended in another state."}, "notes": ["The moments are spins alone, and a site's is that within a sphere whose radius is about 0.4 of its atom's shortest bond.", "A label such as I3 counts that element's sites, in the structure's order.", "The values with spin–orbit coupling rest on a further run, with no atom moved and the spins started along c. All the others leave it out.", "In our tests on five chlorides and bromides, the gap in r²SCAN with a U was up to 1.5 eV too narrow.", "With spin–orbit coupling a gap in r²SCAN+U+rVV10 is usually too narrow, so it needn't be nearer the real one than the gap without."], "caution": "Some of these results are doubtful; see the notes after them.", "values": {"magnetic_order": "ferromagnetic", "kind_of_order_is_decided_in_this_method": false, "net_moment_μB_per_formula_unit": 2.0, "magnetisation_T": 0.036, "site_moments_μB": {"V": 2.04, "I3": -0.04}, "with_spin_orbit": {"sizes_of_spin_moments_μB": {"V": 2.05}, "net_spin_moment_μB_per_formula_unit": 2.01}, "without_it_on_the_same_k_points": {"sizes_of_spin_moments_μB": {"V": 2.04}, "net_spin_moment_μB_per_formula_unit": 2.0}, "list_of_orders": [{"order": "spins opposed in all of the V–V pairs at 8.38 Å and all at 9.76 Å", "energy_meV_per_magnetic_atom": -0.1}, {"order": "spins opposed in all of the V–V pairs at 8.38 Å and none at 9.76 Å", "energy_meV_per_magnetic_atom": -0.1}, {"order": "spins opposed in half of the V–V pairs at 8.38 Å and all at 9.76 Å", "energy_meV_per_magnetic_atom": -0.1}, {"order": "spins opposed in half of the V–V pairs at 8.38 Å and none at 9.76 Å", "energy_meV_per_magnetic_atom": -0.1}, {"order": "parallel spins", "energy_meV_per_magnetic_atom": 0}]}, "structure": {"cell": {"a": 9.689, "b": 13.681, "c": 9.761}, "sites": [["K", "2a", 0, 0, 0], ["K", "8m", 0.25, 0.25, 0.2493], ["V", "2d", 0, 0, 0.5], ["I", "4i", 0, 0.2547, 0], ["I", "4j", 0, 0.2096, 0.5], ["I", "8o", 0.2064, 0, 0.2999]], "relaxed_in": "r²SCAN+U+rVV10 (U = 1 eV on V)", "starting_structure": "a calculated one, made by putting other elements into a structure from the Materials Project or the Crystallography Open Database and relaxing it with the learned potential PET-OMat"}, "ground_state": {"method": "r²SCAN+U+rVV10", "program": "dft", "energy_above_hull_meV_per_atom": 50}, "notes_on_the_results": {"notes": ["By their coarse meshes of k-points, the list's energies can be several meV off.", "The magnetic order is undecided, since the lowest states are too close to rank with confidence. One of them has opposed spins and no net moment, and the values are for another. The spins lie 8.4 Å or more apart and hardly couple, so they would be paramagnetic at all but the lowest temperatures.", "No state is clearly lower than this one, of those found from seven collinear starts. The list's distances and energies, per V, are from rougher runs with fewer k-points, on the structure relaxed from parallel spins. With the full k-points, and relaxed only where that promised a gain, the best other state lies 0.1 meV per V lower. That is so slight that parallel spins are shown by convention. The list leaves out further states, from 0.0 up.", "The electrons with a U may settle in several states, and this is the lowest that a search found in this cell."]}}